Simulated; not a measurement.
{"formula": "RaEuSi4N7", "space_group": "P6_3mc", "property": "magnetic ordering temperature, exchange couplings and magnons", "method": {"name": "r²SCAN+U (U = 5.4 eV on Eu) linear response, with a classical Monte Carlo", "program": "The DFT code and UppASD 6.0.2", "known_error": "Our tests had too few crystals with such spins to give its error."}, "notes": ["These values belong to the calculated collinear order, which may well not be the real one, and another order would have others.", "The spins are turned slightly, with all the electrons free to relax, and the energy is mapped on E = −Σ J e·e over pairs of unit vectors, so a positive J favours parallel spins.", "The response is on a k-mesh of 75 points, with 272 empty bands and a smearing of 0.05 eV.", "The Curie–Weiss temperature is much rougher than an ordering temperature, and can have the wrong sign where couplings compete.", "With the same couplings, quantum spins S would have mean-field and Curie–Weiss temperatures (S + 1)/S times as large as these classical ones.", "The model leaves out the spins' dipolar energy, which matters where they order at a few kelvin.", "With a U the couplings and magnons may still be too strong. Classical spins order too low, which can hide that in the temperature.", "The values leave out spin–orbit coupling.", "The remaining notes are on the crystal's structure and ground state.", "Nearly all the compounds of Ra from which the hull is built are copies of like elements' compounds, so a missing competing phase is likelier than usual.", "r²SCAN puts Eu's filled 4f levels too high, which narrows the gap of a compound of divalent Eu or closes it, and its volume can be 5% too small. It also binds trivalent Eu too weakly, by about 0.6 eV for each Eu atom beyond its usual error, in our test against measurement.", "Beside the open 4f shell of trivalent Ce, Eu or Yb, the gap in r²SCAN usually opens at the 4f levels, and was 4 to 8 times too narrow in our tests on five oxides.", "r²SCAN can choose the wrong magnetic order, or give one to a crystal that really has none."], "caution": "Some of these results are doubtful; see the notes after them.", "values": {"curie_temperature_K": null}, "structure": {"cell": {"a": 6.126, "c": 9.999}, "sites": [["Ra", "2b", "1/3", "2/3", 0], ["Eu", "2b", "1/3", "2/3", 0.3736], ["Si", "2a", 0, 0, 0.454], ["Si", "6c", 0.1747, 0.8253, 0.6838], ["N", "2a", 0, 0, 0.2637], ["N", "6c", 0.1505, 0.8495, 0.5144], ["N", "6c", 0.4856, 0.5144, 0.7343]], "relaxed_in": "r²SCAN", "starting_structure": "a guess, made by putting other elements into another crystal's structure, with its cell estimated from like compounds, by learned potentials and a fit to DFT's volumes"}, "ground_state": {"method": "r²SCAN", "program": "dft", "energy_above_hull_meV_per_atom": 57, "magnetic_order": "ferromagnetic"}, "notes_on_the_results": {"notes": ["None of the figures below is given as a value, since its Eu has the moment of the trivalent ion, whose real orbital moment cancels its spin, so that the real crystal may lack the model's spins on Eu.", "In this calculation it is an insulator. Its spins are Eu 6.00 μB, with what they induce around them.", "The chief couplings in meV, each with the first atom's number of such neighbours: Eu–Eu −0.07 to +0.01 (12 at 6.13 Å).", "All of one atom's couplings add up to: Eu −0.30 meV. The model fades them out between 7 and 14 Å, and each sum is of the faded ones, though the chief couplings are given whole. Pairs that the crystal's symmetry relates have different couplings in this order, which no Heisenberg model on a rigid lattice would give. One cause may be that the order strains the cell, so that the pairs' lengths differ from those listed by up to 0.02 Å. The couplings are therefore averaged, and then add up to: Eu −0.30 meV.", "Cooled in UppASD, the model ends in a spiral with a period of about 9.4 Å, 0.24 meV per spin below this order. In that state the Eu–Eu pairs at 6.13 Å that are parallel in this order have a mean cosine of −0.23, and the Eu–Eu pairs at 8.66 Å that are parallel in this order have a mean cosine of −0.08. That is for the averaged couplings. With those that were calculated, a small turn lowers this order's energy markedly, so a canted state or another order may lie lower.", "In a classical Monte Carlo (UppASD) the cooled state orders at 0.22 K, against 0.68 K in mean field. That state isn't the collinear order that was calculated. Couplings from small turns may not hold so far from the calculated order, so they suggest only that turning some spins would lower it. The Curie–Weiss temperature is −1.2 K for these classical spins.", "In our tests this response put near neighbours' couplings up to about 4 meV too far in favour of the order that it started from. With couplings as weak as these, that can decide whether the order is stable, and raise its temperature and its magnons' energies and speeds.", "The remaining notes are on the crystal's structure and ground state.", "Its Eu has a moment of about 6 μB, which marks it as trivalent, or nearly so. The real trivalent ion has no moment in its ground state, since its orbital moment, which is left out here, cancels its spin. r²SCAN also puts its one empty majority-spin 4f level at or just above the Fermi level, which closes any real gap or makes it far too narrow.", "A distortion to a lower symmetry strains the crystal by up to 0.4% and shifts atoms by up to 0.02 Å, which is averaged out in the structure that is given."]}, "run_times": {"this_property": ["r²SCAN+U single point (26 atoms, 48 k-points, spin-polarised, light settings): 2.6 min on 4 vCPUs (Intel Xeon).", "r²SCAN+U single point with exchange couplings (26 atoms, 75 k-points, spin-polarised): 7.7 min on 16 vCPUs (Intel Xeon).", "UppASD, classical Heisenberg Monte Carlo temperature scan with the model's ground state (2 spins and 68 couplings per cell, supercells of some thousands of spins): 73 s on 16 vCPUs (AMD EPYC).", "Together these used 2.6 vCPU-hours."]}}